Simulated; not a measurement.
{"formula": "Ca2RhSb2", "space_group": "C2/m", "property": "Mössbauer parameters", "of": {"nucleus": "121Sb"}, "method": {"name": "r²SCAN+rVV10", "program": "dft", "known_error": "In our tests its isomer shifts missed 16 measured ones by 0.5 mm/s on average, and its quadrupole couplings missed 83 measured ones of various elements, three of them Sb's, by 10% in the median."}, "notes": ["The parameters are for atoms at rest. Velocities are for the γ ray of 37.13 keV. The coupling is eQVzz, for the ground level's tabulated quadrupole moment Q of −543 mb (Stone, IAEA, INDC(NDS)-0833, 2021). A site's number counts its element's sites in the structure's order.", "The isomer shift is against InSb, from the density at the nucleus by a straight line that is fitted to the measured shifts of 16 sites. In our tests that line put InSb itself at +0.47 mm/s, and not at zero. How well it ranks similar crystals hasn't been tested.", "Spin–orbit coupling is left out, which can move the gradients at and beside Sb. In our tests it moved some heavy elements' by next to nothing, and Bi's in Bi₂Se₃ by over half."], "values": {"sites": {"Sb1": {"isomer_shift_mm_per_s": 1.18, "quadrupole_coupling_mm_per_s": -9.47, "Vzz_1e21_V_per_m2": 21.6, "asymmetry": 0.53, "Vzz_axis": "at 69° to its shortest bond (to Rh)"}, "Sb2": {"isomer_shift_mm_per_s": 0.95, "quadrupole_coupling_mm_per_s": -13.85, "Vzz_1e21_V_per_m2": 31.6, "asymmetry": 0.15, "Vzz_axis": "at 68° to its shortest bond (to Rh)"}}, "mean_isomer_shift_mm_per_s": 1.07}, "structure": {"cell": {"a": 10.99, "b": 4.599, "c": 10.975, "beta": 117.06}, "sites": [["Ca", "4i", 0.0061, 0, 0.3369], ["Ca", "4i", 0.1834, 0, 0.1154], ["Rh", "4i", 0.2774, 0, 0.6505], ["Sb", "4i", 0.3431, 0, 0.4389], ["Sb", "4i", 0.4824, 0, 0.1274]], "relaxed_in": "r²SCAN+rVV10", "starting_structure": "a calculated one from the Alexandria database"}, "ground_state": {"method": "r²SCAN+rVV10", "program": "dft", "energy_above_hull_meV_per_atom": 69, "magnetic_order": "none"}, "notes_on_the_results": {"notes": ["By Löwdin's projections, Sb1's valence shell holds 1.55 s and 3.58 p electrons, of which the p orbital along the axis of Vzz holds 1.05 electrons, and the two across it 1.27 each on average; Sb2's valence shell holds 1.57 s and 3.87 p electrons, of which the p orbital along the axis of Vzz holds 1.05 electrons, and the two across it 1.41 each on average. These counts move charge from anions to cations, so they compare only between sites with like neighbours, and to about 0.03 electron. In our tests such counts followed large changes of a gradient, but not always those of about 10%. In a few test crystals an s electron was worth about −19 mm/s of shift, and a p electron +1."]}, "run_times": {"this_property": ["r²SCAN+rVV10 single point with electric field gradients, 2 runs (10 atoms): 23 s (960 k-points) and 31 s (1,620 k-points) on 16 vCPUs (AMD EPYC).", "r²SCAN+rVV10 single point (10 atoms, 450 k-points): 23 s on 16 vCPUs (AMD EPYC).", "Together these used 21 vCPU-minutes."]}}